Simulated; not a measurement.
{"formula": "Cs6AuH3F2", "space_group": "C2/m", "property": "refractive index and optical absorption", "method": {"name": "r²SCAN+rVV10 by independent particles, moved to HSE06's gap, without excitons, local fields, phonons or spin–orbit coupling", "program": "dft", "known_error": "In our tests on 54 crystals with direct gaps over 1.2 eV, it missed the refractive index measured below the gap by 3% on average, while Abbe numbers were about a quarter too high, and absorption near the edge was often only half the measured."}, "notes": ["If p, d or f levels of Au form a band edge, spin–orbit coupling mixes them, which can shrink the spread between polarisations.", "The onsets share the error of HSE06's gap. In our tests on 150 semiconductors to which it gave 1 to 4 eV, HSE06 missed the measured gap by 0.3 eV on average, and was up to about 1 eV too narrow in ionic ones.", "Coordinates of k are in the reciprocal axes of the conventional cell.", "The remaining notes are on the crystal's structure and ground state.", "In our tests on compounds of Rh, Ir, Pd, Pt or Au with oxygen or a halogen, the gap in r²SCAN+rVV10 was typically 30 to 50% narrower than HSE06's, which may itself be too wide."], "caution": "Some of these results are doubtful; see the notes after them.", "structure": {"cell": {"a": 19.455, "b": 4.409, "c": 9.063, "beta": 103.06}, "sites": [["Cs", "4i", 0.1699, 0, 0.573], ["Cs", "4i", 0.1777, 0, 0.1077], ["Cs", "4i", 0.5088, 0, 0.2873], ["Au", "2a", 0, 0, 0], ["H", "2c", 0, 0, 0.5], ["H", "4i", 0.3374, 0, 0.173], ["F", "4i", 0.3276, 0, 0.6556]], "relaxed_in": "r²SCAN+rVV10", "starting_structure": "a calculated one from the Alexandria database"}, "values": {"refractive_index_at_long_wavelengths": 1.8, "electronic_permittivity": 3.24, "refractive_index_at_589_nm": 1.89, "refractive_index_at_589_nm_by_polarisation": {"at 43° from c": 1.88, "at 30° from a": 1.88, "along b": 1.91}, "birefringence_at_long_wavelengths": 0.008, "birefringence_at_589_nm": 0.029, "abbe_number": 9.6, "onset_of_direct_absorption_at_1_per_μm_eV": 2.87, "onset_above_band_gap_eV": 0.01, "onset_of_direct_absorption_at_10_per_μm_eV": 3.6, "direct_absorption_at_589_nm_per_μm": 0, "efficiency_of_an_ideal_solar_cell_0.5_μm_thick_by_direct_absorption_percent": 6.0}, "ground_state": {"method": "r²SCAN+rVV10", "program": "dft", "energy_above_hull_meV_per_atom": 54, "magnetic_order": "none"}, "notes_on_the_results": {"notes": ["Every transition is moved up by 0.46 eV, which makes the least direct gap 2.87 eV, as in HSE06. That is also its band gap, to within 0.02 eV.", "The transition across r²SCAN+rVV10's least direct gap, at the zone-boundary point k = (0.5, 0.5, 0), is allowed: its Kane energy 2|p|²/m is 1.71 eV, as a mean over polarisations.", "Some polarisation reaches 1 per μm at 2.87 eV, and at 3.20 eV all of them do, a spread of 0.33 eV. The first polarisation lies along b and the last at 40° from a, 90° apart.", "Up to 10 eV, the mean ε₂, smoothed by 0.1 eV, has peaks of 2.6 at 4.0 eV, 2.6 at 5.0 eV and 2.6 at 6.1 eV.", "Sunlight (AM1.5G) offers 2.7 mA/cm² above the band gap of 2.86 eV, of which a film 500 nm thick on a mirror, with no reflection at its front, absorbs 2.6. With only the radiative loss of a perfect absorber with that gap, a film's efficiency would be 6.0%.", "Spin–orbit coupling, which is left out, narrows the least direct gap by 0.06 eV, and may move the onsets by as much."]}, "run_times": {"this_property": ["HSE06 single point with band energies (12 atoms, 30 k-points, bands at 5 k-points): 16 s on 16 vCPUs (AMD EPYC).", "r²SCAN+rVV10 single point with independent-particle optics (12 atoms, 60 k-points, 111 bands, k·p interpolation between the k-points): 75 s on 4 vCPUs (Intel Xeon).", "r²SCAN+rVV10 single point with independent-particle optics (12 atoms, 60 k-points, 1 k-point for the optics, 24 empty bands): 60 s on 4 vCPUs (Intel Xeon).", "Together these used 13 vCPU-minutes."]}}